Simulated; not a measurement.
{"formula": "Cs2TiGe3O9", "space_group": "P6_3/m", "property": "refractive index and optical absorption", "method": {"name": "r²SCAN by independent particles, moved to HSE06's gap, without excitons, local fields, phonons or spin–orbit coupling", "program": "dft", "known_error": "In our tests on 54 crystals with direct gaps over 1.2 eV, it missed the refractive index measured below the gap by 3% on average, while Abbe numbers were about a quarter too high, and absorption near the edge was often only half the measured."}, "notes": ["The onsets share the error of HSE06's gap. In our tests on 35 oxides of early transition metals to which it gave over 4 eV, HSE06's gap was always wider than the measured one, mostly an edge of absorption, by 1.0 eV on average.", "The remaining notes are on the crystal's structure and ground state.", "In a wide-gap oxide of Ti, V, Nb, Ta, Mo or W, the gap in r²SCAN is typically 0 to 15% below the measured edge of absorption, by our tests."], "structure": {"cell": {"a": 7.219, "c": 10.425}, "sites": [["Cs", "4f", "1/3", "2/3", 0.0573], ["Ti", "2b", 0, 0, 0], ["Ge", "6h", 0.3694, 0.1398, 0.25], ["O", "6h", 0.4948, 0.4226, 0.25], ["O", "12i", 0.0339, 0.7962, 0.6077]], "relaxed_in": "r²SCAN", "starting_structure": "a measured one from the Crystallography Open Database"}, "values": {"refractive_index_at_long_wavelengths": 1.81, "electronic_permittivity": 3.26, "refractive_index_at_589_nm": 1.84, "refractive_index_at_589_nm_by_polarisation": {"across c": 1.81, "along c": 1.89}, "birefringence_at_long_wavelengths": 0.067, "birefringence_at_589_nm": 0.075, "abbe_number": 35, "onset_of_direct_absorption_at_1_per_μm_eV": 5.17, "onset_above_band_gap_eV": 0.24, "onset_of_direct_absorption_at_10_per_μm_eV": 5.41, "direct_absorption_at_589_nm_per_μm": 0, "efficiency_of_an_ideal_solar_cell_0.5_μm_thick_by_direct_absorption_percent": 0.0}, "ground_state": {"method": "r²SCAN", "program": "dft", "energy_above_hull_meV_per_atom": 0, "magnetic_order": "none"}, "notes_on_the_results": {"notes": ["Every transition is moved up by 1.30 eV, which makes the least direct gap 5.00 eV, as in HSE06. The band gap in HSE06 is 4.93 eV, and without phonons nothing is absorbed between the two.", "The transition across r²SCAN's least direct gap, at M, is forbidden or nearly so: its Kane energy 2|p|²/m is under 0.01 eV. The first transition at that point whose mean Kane energy is 1 eV or more lies 0.75 eV higher.", "The polarisations' onsets lie close together: their spread, from where one reaches 1 per μm to where all do, is 0.04 eV.", "Up to 12 eV, the mean ε₂, smoothed, has peaks of 3.8 at 5.9 eV, 2.4 at 7.2 eV, 2.9 at 8.2 eV and 2.6 at 11.0 eV."]}, "run_times": {"this_property": ["HSE06 single point with band energies (30 atoms, 18 k-points, bands at 2 k-points): 37 s on 16 vCPUs (AMD EPYC).", "r²SCAN single point with independent-particle optics, 2 runs (30 atoms, 48 k-points): 28 s (1 k-point for the optics, 65 empty bands) and 20 min (107 empty bands) on 4 vCPUs (AMD EPYC).", "Together these used 94 vCPU-minutes."]}}